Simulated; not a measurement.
{"material": "amorphous SiO₂/largely crystalline HfO₂ with an oxide layer of 75% Ga and 25% Te", "family": "dipole layers between amorphous silica and largely crystalline hafnia", "design": {"dopant": "Te", "codopant": "Ga", "share": 75}, "added_cations_1e14_per_cm2": {"Ga": 5.44, "Te": 1.81}, "method": "Learned potentials made this structure. NEP89 quenched the two films, and PET-MAD relaxed them, and then, with every mass set to 25 u, melted the middle of the stack at 5000 K, held it at 3200 K for 4.5 ps, cooled it to 1400 K in 9 ps and then to 100 K, and relaxed it. r²SCAN at 500 eV (PAW, Γ point, dipole correction) then relaxed it for up to 12 steps, towards 0.12 eV/Å. Atoms tagged 0 stayed where the potentials put them, and those tagged 2 moved as one body. The undoped stacks' and crystalline oxides' values were calculated beforehand in the DFT code, with the same PAW files. A threshold shift is the vacuum step of a blank, which is the same stack with a layer of HfO₂, less this stack's.", "check_against_measurements": "This method missed its check: for six elements, differences between mean shifts were 0.32 V off, where 0.25 was allowed and predicting no change gives 0.44. That supports a large change's direction, and not its size. The other quantities are unchecked. No measured shift was compared for Ga. No measured shift was compared for Te.", "limits": "There is no silicon channel, gate metal or fixed charge, and the layer was put at the interface by hand. The potentials have no explicit long-range electrostatics. PET-MAD's energies favour large dipoles more than r²SCAN's do, so it probably exaggerates differences between layers. The slab's free faces can set its gap. The melt's height is fixed by an assumed volume for each oxide, which the added thickness mostly repeats.", "note": "This is one small glass. Its step scatters from glass to glass by 0.6 to 1.2 V, depending on the layer, so only the mean of many is a prediction. A state's shares are as the DFT code divides it among the atoms, and another division would give other shares.", "zero_of_the_shifts": "The blank only adds HfO₂ to HfO₂, which should shift nothing, yet its vacuum step lies 0.26 ± 0.05 V from that of the stack with no layer, for an unknown cause. So the zero of these shifts is unsure by about that much, and those from the blank were mostly more negative than the measured ones. This layer's mean shift is negative from the blank and positive from the stack with no layer, so the calculation doesn't show which way it moves a threshold.", "threshold_shift_of_all_cells_V": {"mean": -0.071, "standard_error": 0.067, "cells": 128, "mean_from_the_stack_with_no_layer": 0.193}, "r2SCAN": {"vacuum_step_hafnia_less_silica_eV": -0.917, "slab_gap_eV": 3.896, "highest_filled_state_shares": {"O": 0.95, "Si": 0.0, "Hf": 0.05, "Te": 0.0, "Ga": 0.0}, "lowest_empty_state_shares": {"O": 0.44, "Si": 0.01, "Hf": 0.09, "Te": 0.44, "Ga": 0.02}, "threshold_shift_V": -0.051, "largest_force_left_eV_per_angstrom": 0.068, "dopants": {"Ga": {"effective_coordination_number": 3.96, "oxygen_bond_angstrom": 1.854, "share_of_its_oxygens_on_Si": 0.39, "share_of_its_oxygens_on_Hf": 0.7}, "Te": {"effective_coordination_number": 3.56, "oxygen_bond_angstrom": 1.967, "share_of_its_oxygens_on_Si": 0.43, "share_of_its_oxygens_on_Hf": 0.57}}, "Si_O_Si_bridges": 38, "oxygens_on_one_Si": 20, "O_O_bonds": 0}, "structure_from_the_learned_potentials": {"cell_angstrom": [10.5, 10.5, 29.0], "elements": "O O O Si O O Si O O Si Si Si O O Si Si O Si O Si O Si Si Si O O Si O Si O O O Si Si O O Si O O Si O O Si O O O O O O O O O O Si O Si Si O O Si O O O O O O O O Si O O O O Hf Hf O O O O O O O O Hf Hf O O Hf O O O Hf O O O O Hf Hf O O O O Hf O Hf O O O Hf O Hf Hf O O O O O Hf Hf Hf O O O Hf Hf O O Hf O Hf O O O Hf O Hf O O O O Hf O Hf O O Te O Ga O Ga O O O O O Te Ga Ga O Ga O O O O Ga", "tags": "011011110011110001000010000011011101011110111101000011001110011110001010212112212221211212111111112222111222212212111221122122111222221121122211111111111111111111111", "positions_angstrom": [[9.99, 1.163, 5.311], [6.241, 1.806, 10.307], [2.84, 6.835, 12.918], [6.334, 0.602, 7.1], [10.309, 8.602, 9.253], [5.69, 3.529, 15.954], [8.318, 7.868, 16.444], [8.197, 9.967, 13.15], [8.33, 4.993, 7.803], [7.31, 4.896, 9.067], [0.917, 3.165, 8.866], [4.062, 8.813, 9.522], [6.869, 9.823, 10.924], [1.316, 2.055, 9.995], [10.016, 8.405, 7.691], [2.273, 7.023, 6.921], [2.165, 5.665, 6.022], [6.761, 6.347, 11.684], [5.89, 4.426, 8.387], [10.462, 2.546, 6.1], [2.137, 4.033, 8.092], [7.879, 7.685, 5.877], [5.983, 4.114, 17.441], [8.198, 4.75, 6.186], [9.816, 9.944, 7.19], [5.176, 10.099, 6.548], [4.969, 8.501, 6.77], [7.59, 0.715, 6.082], [7.604, 2.448, 10.979], [7.931, 3.729, 10.024], [8.616, 7.689, 7.315], [4.752, 2.461, 13.94], [1.641, 1.042, 11.257], [6.804, 9.42, 12.466], [2.608, 6.528, 8.446], [7.951, 5.608, 12.444], [9.007, 10.452, 5.865], [0.448, 1.057, 12.43], [3.056, 5.335, 10.721], [6.164, 0.282, 9.851], [0.0, 5.635, 14.118], [3.49, 7.952, 6.326], [3.791, 6.463, 11.661], [6.762, 7.831, 12.376], [8.804, 1.361, 10.99], [2.041, 4.009, 18.23], [8.546, 9.016, 5.114], [3.111, 1.234, 11.804], [6.987, 0.029, 8.465], [0.841, 7.789, 6.97], [8.214, 6.169, 5.343], [1.482, 3.083, 5.739], [4.079, 7.87, 10.832], [3.498, 0.352, 16.099], [6.249, 7.796, 6.032], [5.566, 3.624, 6.988], [1.85, 5.777, 9.733], [7.042, 6.181, 10.058], [1.39, 9.946, 10.857], [2.477, 4.132, 6.507], [10.492, 2.224, 7.682], [7.199, 2.822, 12.477], [4.612, 10.314, 9.802], [2.544, 8.982, 8.949], [5.244, 5.83, 12.019], [5.664, 2.043, 7.3], [4.088, 3.887, 6.36], [4.992, 8.235, 8.359], [1.286, 8.639, 9.91], [6.736, 4.058, 5.939], [0.609, 4.638, 9.676], [9.41, 3.754, 5.756], [3.562, 0.442, 21.873], [7.015, 0.46, 19.585], [2.149, 5.699, 22.358], [0.271, 3.265, 16.057], [9.922, 5.7, 19.232], [8.77, 2.2, 23.837], [8.772, 9.196, 23.838], [2.225, 5.648, 20.257], [1.034, 0.449, 22.072], [6.285, 3.95, 22.073], [0.712, 9.2, 23.884], [3.592, 3.446, 15.33], [10.066, 0.448, 23.464], [7.958, 0.636, 17.988], [10.45, 8.587, 19.055], [2.15, 9.199, 22.358], [10.485, 0.407, 16.638], [8.771, 5.7, 23.84], [7.858, 6.804, 15.364], [8.596, 3.931, 19.594], [7.475, 2.306, 20.276], [8.446, 4.036, 14.743], [4.742, 5.734, 19.926], [5.117, 0.466, 16.122], [3.427, 7.327, 19.77], [6.901, 2.784, 14.404], [8.814, 7.443, 21.88], [3.52, 9.197, 23.831], [8.814, 0.444, 21.881], [0.712, 2.2, 23.885], [0.914, 9.182, 17.407], [2.581, 9.11, 20.257], [8.951, 7.57, 19.724], [6.286, 0.451, 22.072], [3.561, 3.946, 21.874], [1.033, 3.949, 22.07], [4.814, 7.449, 23.459], [2.048, 3.593, 14.061], [7.402, 9.2, 22.365], [2.148, 2.2, 22.357], [7.577, 9.101, 20.238], [5.96, 2.199, 23.886], [7.494, 3.945, 17.964], [5.642, 5.698, 17.317], [2.988, 9.696, 17.125], [4.813, 0.448, 23.458], [10.066, 3.948, 23.464], [0.904, 2.18, 17.688], [10.092, 2.866, 18.943], [1.035, 7.448, 22.071], [6.287, 7.45, 22.074], [3.565, 4.021, 19.714], [4.814, 3.949, 23.458], [5.96, 5.699, 23.886], [2.154, 7.072, 18.121], [1.224, 7.356, 13.916], [4.932, 3.385, 18.452], [7.4, 2.2, 22.364], [3.519, 2.197, 23.828], [3.521, 5.7, 23.829], [0.714, 5.698, 23.884], [10.066, 7.448, 23.463], [2.688, 2.245, 20.243], [3.769, 7.148, 16.525], [3.563, 7.445, 21.873], [5.102, 0.395, 19.208], [4.785, 7.832, 18.412], [8.811, 3.947, 21.881], [7.401, 5.7, 22.366], [5.96, 9.201, 23.885], [3.223, 0.396, 19.672], [7.512, 5.875, 20.11], [9.896, 8.177, 16.446], [9.657, 10.157, 11.889], [7.803, 7.492, 17.983], [1.132, 5.566, 18.683], [7.622, 9.301, 15.962], [8.659, 0.389, 16.365], [2.9, 1.881, 16.528], [5.629, 10.111, 13.379], [3.459, 5.33, 15.805], [3.031, 0.1, 14.564], [4.997, 8.029, 15.361], [0.136, 3.572, 14.226], [5.895, 9.56, 15.312], [6.181, 6.546, 18.854], [1.489, 0.497, 18.605], [8.536, 5.749, 14.126], [0.155, 8.772, 13.122], [1.299, 7.137, 10.54], [7.896, 1.333, 15.062], [1.95, 7.848, 15.643], [4.068, 0.876, 13.285]]}, "structure_after_r2SCAN": {"cell_angstrom": [10.5, 10.5, 29.0], "elements": "O O O Si O O Si O O Si Si Si O O Si Si O Si O Si O Si Si Si O O Si O Si O O O Si Si O O Si O O Si O O Si O O O O O O O O O O Si O Si Si O O Si O O O O O O O O Si O O O O Hf Hf O O O O O O O O Hf Hf O O Hf O O O Hf O O O O Hf Hf O O O O Hf O Hf O O O Hf O Hf Hf O O O O O Hf Hf Hf O O O Hf Hf O O Hf O Hf O O O Hf O Hf O O O O Hf O Hf O O Te O Ga O Ga O O O O O Te Ga Ga O Ga O O O O Ga", "tags": "011011110011110001000010000011011101011110111101000011001110011110001010212112212221211212111111112222111222212212111221122122111222221121122211111111111111111111111", "positions_angstrom": [[9.99, 1.163, 5.311], [6.239, 1.839, 10.306], [2.859, 6.894, 12.913], [6.334, 0.602, 7.1], [10.309, 8.615, 9.247], [5.598, 3.856, 15.912], [8.249, 8.131, 16.47], [8.18, 9.975, 13.19], [8.33, 4.993, 7.803], [7.31, 4.896, 9.067], [0.909, 3.182, 8.865], [4.063, 8.831, 9.516], [6.897, 9.9, 10.951], [1.297, 2.07, 9.984], [10.016, 8.405, 7.691], [2.273, 7.023, 6.921], [2.165, 5.665, 6.022], [6.744, 6.428, 11.674], [5.89, 4.426, 8.387], [10.462, 2.546, 6.1], [2.137, 4.033, 8.092], [7.879, 7.685, 5.877], [5.807, 4.458, 17.411], [8.198, 4.75, 6.186], [9.816, 9.944, 7.19], [5.176, 10.099, 6.548], [4.969, 8.501, 6.77], [7.59, 0.715, 6.082], [7.561, 2.521, 11.018], [7.952, 3.741, 10.012], [8.616, 7.689, 7.315], [4.677, 2.663, 13.922], [1.63, 1.07, 11.256], [6.764, 9.502, 12.496], [2.608, 6.528, 8.446], [7.982, 5.798, 12.458], [9.007, 10.452, 5.865], [0.448, 1.098, 12.427], [3.041, 5.356, 10.736], [6.173, 0.312, 9.856], [-0.041, 5.804, 14.132], [3.49, 7.952, 6.326], [3.794, 6.488, 11.659], [6.625, 7.917, 12.363], [8.761, 1.448, 11.139], [1.863, 4.358, 18.254], [8.546, 9.016, 5.114], [3.106, 1.297, 11.773], [6.987, 0.029, 8.465], [0.841, 7.789, 6.97], [8.214, 6.169, 5.343], [1.482, 3.083, 5.739], [4.082, 7.88, 10.814], [3.39, 0.631, 16.113], [6.249, 7.796, 6.032], [5.566, 3.624, 6.988], [1.842, 5.803, 9.743], [7.032, 6.191, 10.053], [1.388, 9.976, 10.854], [2.477, 4.132, 6.507], [10.492, 2.224, 7.682], [7.087, 3.02, 12.458], [4.628, 10.323, 9.798], [2.545, 9.0, 8.945], [5.246, 5.844, 12.014], [5.664, 2.043, 7.3], [4.088, 3.887, 6.36], [4.992, 8.235, 8.359], [1.283, 8.67, 9.909], [6.736, 4.058, 5.939], [0.606, 4.656, 9.67], [9.41, 3.754, 5.756], [3.428, 0.814, 21.885], [6.89, 0.827, 19.596], [2.015, 6.071, 22.37], [0.206, 3.529, 16.004], [9.781, 6.06, 19.273], [8.636, 2.572, 23.849], [8.638, 9.568, 23.85], [2.083, 6.016, 20.268], [0.9, 0.822, 22.084], [6.152, 4.323, 22.085], [0.578, 9.572, 23.896], [3.502, 3.685, 15.291], [9.932, 0.821, 23.477], [7.783, 0.992, 17.969], [10.31, 8.957, 19.116], [2.017, 9.571, 22.37], [10.331, 0.716, 16.668], [8.637, 6.073, 23.852], [7.84, 7.045, 15.386], [8.44, 4.3, 19.601], [7.34, 2.676, 20.285], [8.359, 4.234, 14.751], [4.59, 6.075, 19.902], [5.013, 0.715, 16.141], [3.293, 7.697, 19.775], [6.799, 3.018, 14.388], [8.68, 7.816, 21.892], [3.386, 9.569, 23.843], [8.68, 0.816, 21.894], [0.578, 2.572, 23.898], [0.786, 9.528, 17.474], [2.453, 9.478, 20.261], [8.804, 7.93, 19.752], [6.152, 0.824, 22.084], [3.427, 4.318, 21.886], [0.899, 4.321, 22.082], [4.68, 7.821, 23.471], [1.968, 3.775, 13.993], [7.268, 9.572, 22.377], [2.014, 2.572, 22.369], [7.44, 9.464, 20.243], [5.826, 2.571, 23.898], [7.301, 4.34, 17.994], [5.46, 6.045, 17.302], [2.837, 10.001, 17.138], [4.679, 0.82, 23.47], [9.932, 4.32, 23.476], [0.763, 2.525, 17.696], [9.898, 3.231, 18.881], [0.901, 7.82, 22.084], [6.153, 7.823, 22.086], [3.407, 4.379, 19.712], [4.68, 4.321, 23.471], [5.826, 6.071, 23.899], [2.031, 7.412, 18.123], [1.246, 7.478, 13.89], [4.724, 3.733, 18.388], [7.266, 2.572, 22.376], [3.385, 2.569, 23.84], [3.387, 6.072, 23.841], [0.58, 6.07, 23.896], [9.932, 7.82, 23.476], [2.536, 2.612, 20.252], [3.68, 7.377, 16.528], [3.429, 7.817, 21.885], [4.971, 0.773, 19.251], [4.669, 8.183, 18.434], [8.677, 4.32, 21.894], [7.267, 6.072, 22.378], [5.826, 9.573, 23.898], [3.095, 0.766, 19.699], [7.355, 6.237, 20.139], [9.823, 8.461, 16.514], [9.623, 10.222, 11.925], [7.693, 7.77, 17.994], [0.982, 5.928, 18.702], [7.526, 9.548, 16.0], [8.515, 0.667, 16.373], [2.799, 2.168, 16.518], [5.599, 10.263, 13.382], [3.325, 5.555, 15.789], [2.954, 0.354, 14.573], [4.918, 8.274, 15.397], [0.075, 3.776, 14.179], [5.806, 9.812, 15.334], [6.04, 6.882, 18.853], [1.358, 0.858, 18.619], [8.492, 5.953, 14.168], [0.142, 8.878, 13.11], [1.298, 7.168, 10.54], [7.742, 1.516, 15.001], [1.923, 8.05, 15.577], [4.033, 1.054, 13.292]]}, "run_times": ["melt and quench of 2 cells with the learned potential PET-MAD, 64 runs (165 atoms): 2,039 to 6,008 s each on 4 vCPUs (AMD EPYC, Intel Xeon).", "r²SCAN relaxation, 128 runs (165 atoms): 120 to 684 s each on 16 vCPUs (AMD EPYC, Intel Xeon).", "HSE06 single point, 4 runs (165 atoms): 611 to 783 s each on 16 vCPUs (AMD EPYC)."]}